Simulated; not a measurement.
{"formula": "GaAs", "space_group": "F-43m", "property": "refractive index and optical absorption", "method": {"name": "r²SCAN by independent particles, moved to HSE06's gap, without excitons, local fields, phonons or spin–orbit coupling", "program": "dft", "known_error": "In our tests on 54 crystals with direct gaps over 1.2 eV, it missed the refractive index measured below the gap by 3% on average, while Abbe numbers were about a quarter too high, and absorption near the edge was often only half the measured."}, "notes": ["The onsets share the error of HSE06's gap. In our tests on 150 semiconductors to which it gave 1 to 4 eV, HSE06 missed the measured gap by 0.3 eV on average, and was up to about 1 eV too narrow in ionic ones."], "caution": "Some of these results are doubtful; see the notes after them.", "structure": {"cell": {"a": 5.666}, "sites": [["Ga", "4a", 0, 0, 0], ["As", "4c", 0.25, 0.25, 0.25]], "relaxed_in": "r²SCAN", "starting_structure": "a measured one from the Crystallography Open Database"}, "values": {"refractive_index_at_long_wavelengths": 3.26, "electronic_permittivity": 10.7, "refractive_index_at_589_nm": 3.75, "abbe_number": null, "onset_of_direct_absorption_at_1_per_μm_eV": 1.4, "onset_above_band_gap_eV": 0.04, "onset_of_direct_absorption_at_10_per_μm_eV": 2.62, "direct_absorption_at_589_nm_per_μm": 4.6, "efficiency_of_an_ideal_solar_cell_0.5_μm_thick_by_direct_absorption_percent": 30.6}, "measured": ["The measured electronic permittivity is 10.88, at 300 K (quoted by Skelton et al., arXiv:2005.00277, 2020).", "The measured refractive index is 3.378, for light of 1,550 nm, at 293 K, by spectroscopic ellipsometry, on a single crystal (Papatryfonos et al., AIP Advances, 2021).", "An index that is measured with visible or near-infrared light lies above its long-wavelength limit, and the more so the nearer the light is to the gap.", "Measured: electronic permittivity 10.9 (used at 9-11 um).", "Measured: electronic permittivity 11.1 (square of high-frequency refractive index).", "Measured: electronic permittivity 10.6 (zincblende, 300 K).", "Measured: refractive index 3.3 (298 K).", "Measured: refractive index 3.4 (infrared).", "Measured: refractive index 3.37 (at 1600 nm)."], "ground_state": {"method": "r²SCAN", "program": "dft", "energy_above_hull_meV_per_atom": 0, "magnetic_order": "none"}, "notes_on_the_results": {"notes": ["Every transition is moved up by 0.39 eV, which makes the least direct gap 1.36 eV, as in HSE06. That is also its band gap.", "The transition across r²SCAN's least direct gap, at Γ, is allowed: its Kane energy 2|p|²/m is 18 eV, as a mean over polarisations. That is summed over the 3 transitions within about 0.03 eV of the lowest.", "Up to 8 eV, the mean ε₂, smoothed, has peaks of 14 at 3.1 eV, 32 at 5.0 eV and 11 at 6.5 eV.", "Light of 589 nm lies above the direct gap, so the index there is the real part of a complex one, which we haven't tested and which can change fast with the wavelength. The index rises by 0.4469 from 656 to 486 nm, for an Abbe number of 6.2, which doesn't count, since the crystal absorbs at or near those wavelengths.", "Sunlight (AM1.5G) offers 34.5 mA/cm² above the band gap of 1.36 eV, of which a film 500 nm thick on a mirror, with no reflection at its front, absorbs 31.4. With only the radiative loss of a perfect absorber with that gap, a film's efficiency would be 30.6%.", "Spin–orbit coupling, which is left out, narrows the least direct gap by 0.12 eV, and may move the onsets by as much.", "The remaining notes are on the crystal's structure and ground state.", "At its size, the gap in r²SCAN is typically 20 to 40% too narrow, by our tests, and can be under half the real one."]}, "run_times": {"this_property": ["HSE06 single point with band energies (2 atoms, 7×7×7 k-mesh, bands at 1 k-point): 28 s on 16 vCPUs (Intel Xeon).", "r²SCAN single point with independent-particle optics, 2 runs (2 atoms, 9×9×9 k-mesh): 3 s (1 k-point for the optics, 4 empty bands) and 6 s (10 empty bands) on 4 vCPUs (Intel Xeon).", "Together these used 8.1 vCPU-minutes."]}}